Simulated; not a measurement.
{"formula": "BaF2", "space_group": "Fm-3m", "property": "Seebeck coefficient against doping and temperature", "of": {"carriers": "electrons"}, "method": {"name": "Boltzmann equation at a constant relaxation time, on r²SCAN's bands with spin–orbit coupling", "program": "The DFT code and BoltzTraP2 26.3.1"}, "notes": ["BoltzTraP2 interpolated the bands from 55 k-points that symmetry leaves distinct, and misses further points near the edges by about 3 meV.", "Each mass is that of one parabolic band with as many electrons and the same conductivity or Seebeck coefficient.", "While one sign of carrier conducts, the coefficient depends on how the relaxation time changes with energy, and not on its length. The second set of values has scattering in proportion to the density of states, which in doped crystals missed measurements by more, nearly always falling short, and sometimes had the wrong sign.", "Doping only moves the Fermi level in the static crystal's bands, which is crude at 10²¹ per cm³. Phonon drag and polarons are left out, and whether the crystal can be so doped or so heated isn't calculated.", "The remaining notes are on the crystal's structure and ground state.", "The gap of a halide in r²SCAN is typically 25 to 35% too narrow, by our tests."], "caution": "Some of these results are doubtful; see the notes after them.", "structure": {"cell": {"a": 6.194}, "sites": [["Ba", "4a", 0, 0, 0], ["F", "8c", 0.25, 0.25, 0.25]], "relaxed_in": "r²SCAN", "starting_structure": "a measured one from the Crystallography Open Database"}, "values": {"net_doping_per_cm3": [1e+18, 1e+19, 1e+20, 1e+21], "seebeck_coefficient_microvolt_per_K": {"300 K": [-406, -215, -70, -56], "600 K": [-502, -307, -140, -101], "900 K": [-588, -393, -220, -140]}, "seebeck_coefficient_with_scattering_by_density_of_states_microvolt_per_K": {"300 K": [-357, -172, -45, 44], "600 K": [-446, -252, -81, 54], "900 K": [-501, -305, -121, 24]}, "conductivity_over_relaxation_time_1e18_per_ohm_m_s": {"300 K": [0.055, 0.55, 5.3, 32], "600 K": [0.053, 0.52, 5.0, 31], "900 K": [0.046, 0.46, 4.3, 29]}, "fermi_level_above_the_conduction_band_bottom_eV": {"300 K": [-0.06, 0.01, 0.15, 0.41], "600 K": [-0.17, -0.04, 0.13, 0.38], "900 K": [-0.32, -0.13, 0.07, 0.34]}, "conductivity_mass_in_electron_masses": {"300 K": [0.51, 0.52, 0.54, 0.87], "600 K": [0.54, 0.54, 0.57, 0.92], "900 K": [0.61, 0.61, 0.66, 0.99]}, "seebeck_mass_in_electron_masses": {"300 K": [0.51, 0.51, 0.52, 1.9], "600 K": [0.53, 0.54, 0.6, 1.8], "900 K": [0.69, 0.71, 0.82, 1.8]}, "highest_power_factor_over_relaxation_time_1e10_W_per_m_K2_s": {"300 K": 10, "600 K": 31, "900 K": 56}, "doping_at_that_power_factor_per_cm3": {"300 K": 1e+21, "600 K": 1e+21, "900 K": 1e+21}, "seebeck_coefficient_at_that_power_factor_microvolt_per_K": {"300 K": -56, "600 K": -101, "900 K": -140}, "with_a_coefficient_of_at_least_100_microvolt_per_K": {"highest_power_factor_over_relaxation_time_1e10_W_per_m_K2_s": {"300 K": 3.0}, "doping_at_that_power_factor_per_cm3": {"300 K": 3e+19}, "seebeck_coefficient_at_that_power_factor_microvolt_per_K": {"300 K": -129}}, "gap_of_these_bands_eV": 7.4}, "ground_state": {"method": "r²SCAN", "program": "dft", "energy_above_hull_meV_per_atom": 0, "magnetic_order": "none"}, "notes_on_the_results": {"notes": ["The bands have a gap of 7.40 eV, against a gap of 7.41 eV without spin–orbit coupling.", "Within 0.3 eV of their bottom, the conduction bands have minima at Γ (one valley).", "The highest power factor is sought among the dopings of 10¹⁷ to 10²¹ per cm³ that give the coefficient the carriers' own sign, and leave the Fermi level within 0.5 eV of the gap. At 300, 600 and 900 K it is still rising at one of those limits. At 300 K its coefficient is under 100 μV/K in size, so the carriers' own conduction of heat would leave a poor thermoelectric."], "on_the_method": {"known_error": "In our only tests with gaps over 1 eV in r²SCAN, on three oxides and TiCoSb, whose gaps reach 2.2 eV, it fell short of all 14 measured coefficients, typically by a third."}}, "run_times": {"this_property": ["r²SCAN+SOC single point with band energies, 3 runs (3 atoms, 6×6×6 k-mesh): from 5 s (bands at 10 k-points) to 8 s (bands at 50 k-points) on 4 vCPUs (AMD EPYC), summing to 21 s.", "BoltzTraP2, band interpolation and Boltzmann transport (3 atoms, 7 bands, 55 irreducible k-points): 11 s on 4 vCPUs (AMD EPYC).", "BoltzTraP2, band interpolation and search for valleys (3 atoms, 7 bands, 55 irreducible k-points): 5 s on 4 vCPUs (AMD EPYC).", "Together these used 2.5 vCPU-minutes."]}}